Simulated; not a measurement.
{"step": "Mo(N(CH3)2)4(NH)* → Mo(N(CH3)2)4* + NH*", "face": "β-Mo₂N(001)", "about": "Part of a network of reactions for the thermal atomic layer deposition of Mo2N on itself. The slab was cut from the crystal at rev-vdW-DF2's lattice (a = 4.244, c = 7.987 Å), and is 10.3 Å thick, with its lowest 67% of atoms held and Mo and N outermost. In rev-vdW-DF2 it had the lowest surface energy of 12 endings with the film's own formula, of 8 low-index faces that aren't polar, each in its smallest cell. In rev-vdW-DF2's tests of this slab with Cl, CO and an adatom, a finer k-mesh than the energies' moved an energy of adsorption by up to 0.03 eV (1.3%), a wider cell (where the site was the same) by 0.01 eV (0.4%), and more held layers by 0.01 eV (0.6%), where the percentages are of those energies' mean size. In rev-vdW-DF2 3.5% of the bulk crystal's phonon modes are imaginary, down to 125i cm⁻¹, so it may distort, though this slab didn't. By that functional's static energies this ending would take up more N wherever the film is stable, so a lone fragment here binds to a face that would probably be partly covered. Vibrations are taken on a rigid slab, so by the reduced mass the stretch of a bond to one of its N, other than H's, can be a quarter or more too low. The film is taken to be this form of the crystal, though it may grow in another, or be amorphous.", "method": "Plane-wave PAW DFT in our DFT code. rev-vdW-DF2 made the structures and vibrations, from starts that learned potentials proposed, and r²SCAN+rVV10, optB88-vdW and RPBE are single points on those structures. optB88-vdW is close kin to rev-vdW-DF2, so their agreement shows little, and RPBE has no dispersion, so it binds large fragments too weakly. A star marks what is adsorbed. Each fragment is alone in its cell on a clean face, where a film that grows is crowded and rough. Energies are electronic, with no zero-point energy unless they say so. The slab is Mo108N54, with its lowest 108 atoms held, in a cell of 1.62 nm² by 30 Å, with a dipole correction. Its k-mesh is 2×2 shifted for structures and 2×2 shifted for energies, which are extrapolated from a Gaussian smearing of 0.2 eV. Each energy had a search for lower electronic states. rev-vdW-DF2's also tested for a magnet, and the other methods have spin only where it found one. Wavenumbers are with the slab held still, so by the reduced mass the stretch of a bond to one of its atoms is too low, by up to about half where that atom is much the lighter. Reactants and products are each at their lowest found, and apart, from runs that aren't among those timed here. For a metal complex that any cycle doses, a whole silane, H2, O2, O3 and N2O, that is only among the forms in which it lands from the gas. Atoms count as bonded within 1.22 times the sum of their covalent radii plus 0.1 Å, and hollows of different stacking aren't told apart.", "search": "The learned potential PET-MAD began 18 scans and 40 guesses with the bonds half made, and refined the lowest, which it also tried at 24 other places. Another learned potential climbed from 32 copies of the lowest tops. DFT tried 2 of the lowest paths, and a lower one may exist. Moves between sites and conformers are taken to be faster than the step. One calculator jumped between all these structures, which is the likely cause of any warning on its trajectory's energy.", "known_errors": ["Against 15 barriers of small molecules on Ru, Rh, Ir and NiAl, derived from measurements (three are those of functionals that match molecular beams, one of them RPBE), the mean absolute error was 0.41 eV (46% of the mean size) in rev-vdW-DF2, 0.50 (55%) in r²SCAN+rVV10, 0.35 (39%) in optB88-vdW and 0.16 (18%) in RPBE. On average rev-vdW-DF2 put the 7 from the gas 0.56 eV (77%) too low, the 5 splittings on the surface 0.29 eV (31%) too low and the 3 recombinations 0.28 eV (22%) too high. In rev-vdW-DF2, 29 differences between them of over 0.2 eV (0.87 on average) were 58% off, and 86% had the right sign. So rev-vdW-DF2 missed our pass mark (0.2 eV and 25%, with differences under 50% off and 85% right in sign). RPBE met it. Trends between faces are barely tested. No measured case had a halogen, a precursor or a large ligand, or was on Mo or a silicide.", "In all 26 whole reactions that were checked against tabulated enthalpies (of metal halides, carbonyls and RuO₄), all four methods put the way from the gaseous precursor to the film too far uphill, by a mean 1.6 to 1.9 eV a molecule (47% to 57% of the mean size). Their spread doesn't show this error, and how it's shared among the steps is unknown.", "A random 162 steps were searched again on PET-MAD alone, about three times as hard and from another seed. In rev-vdW-DF2 its top was over 0.1 eV lower (about 14% of a typical barrier) in 24, and that much higher in 11. Only 10 of the lower ones were converged saddles that lead to the products, and those were at most 0.5 eV lower.", "As a test of the program alone, VASP made r²SCAN+rVV10 single points on the same structures for 1099 steps of smaller fragments without spin. Its barriers differed from our DFT code's by a mean 0.004 eV (0.6% of their mean size), and by at most 0.03."], "outcome": "The top is a saddle that was converged on DFT's forces, with a negative curvature along its mode. DFT relaxations from its two sides gave the structures before and after it. Those could stop at 0.05 eV/Å, so either may be a shelf and no true minimum.", "top_above_the_reactants_eV": {"rev-vdW-DF2": 1.17, "r²SCAN+rVV10": 1.2, "optB88-vdW": 1.16, "RPBE": 1.27, "range": "0.11 eV, 9% of their mean size (0.04 eV without RPBE)"}, "reaction_energy_eV": {"rev-vdW-DF2": 0.33, "r²SCAN+rVV10": 0.15, "optB88-vdW": 0.32, "RPBE": 0.2, "range": "0.18 eV, 72% of their mean size (0.18 eV without RPBE)", "signs": "agree"}, "rates": {"about": "By transition-state theory, at kT/h over the highest in free energy of the top and the two sides, with no tunnelling, diffusion or count of equivalent paths. Where two fragments meet, a constant is per site, and is to be multiplied by both coverages. The adsorbate's atoms vibrate harmonically on a rigid slab, with imaginary modes and those under 50 cm⁻¹ raised to that, which understates the entropy of what is loosely bound.", "°C": [200, 300, 400], "forward": {"rev-vdW-DF2_zero_point_change_to_the_top_eV": -0.04, "rev-vdW-DF2_prefactor_over_the_top_at_300_°C_per_s": "6.6e+12", "log10_rate_constant_per_s": {"rev-vdW-DF2": [0.8, 2.9, 4.4], "r²SCAN+rVV10": [0.5, 2.7, 4.2], "optB88-vdW": [0.8, 3.0, 4.5], "RPBE": [-0.3, 2.0, 3.7], "range": [1.1, 1.0, 0.8], "range_without_RPBE": [0.3, 0.3, 0.3]}}, "backward": {"rev-vdW-DF2_zero_point_change_to_the_top_eV": -0.01, "rev-vdW-DF2_prefactor_over_the_top_at_300_°C_per_s": "1.0e+12", "log10_rate_constant_per_s": {"rev-vdW-DF2": [3.1, 4.7, 5.8], "r²SCAN+rVV10": [0.9, 2.8, 4.2], "optB88-vdW": [3.1, 4.6, 5.7], "RPBE": [0.7, 2.7, 4.1], "range": [2.4, 2.0, 1.7], "range_without_RPBE": [2.2, 1.9, 1.6]}}}, "in_rev-vdW-DF2": {"apart": {"Mo(N(CH3)2)4(NH)*": "Mo to 4 Mo; N to 1 Mo (×4); H to 1 Mo", "Mo(N(CH3)2)4*": "Mo to 4 Mo; N to 1 Mo (×3)", "NH*": "N to 4 Mo"}, "along_the_path": {"before": {"eV_against_the_top_on_the_structures_mesh": -0.62, "parting_Mo1–N38_Å": 2.12, "bonded": "Mo to 4 Mo and 1 N; N to 1 Mo (×3); C to 1 Mo; H to 1 Mo; N to 2 Mo"}, "top": {"eV_against_the_top_on_the_structures_mesh": 0.0, "parting_Mo1–N38_Å": 2.79, "bonded": "Mo to 4 Mo and 1 N; N to 1 Mo (×3); C to 1 Mo; H to 1 Mo; N to 3 Mo"}, "after": {"eV_against_the_top_on_the_structures_mesh": -0.22, "parting_Mo1–N38_Å": 3.62, "bonded": "Mo to 3 Mo and 1 N; N to 1 Mo (×3); C to 1 Mo; N to 4 Mo"}}, "at_the_top": {"bonds_to_the_slab_Å": {"Mo1–N(s)": [2.13], "Mo1–Mo(s)": [2.6, 2.69, 3.21, 3.42], "N6–Mo(s)": [2.15], "N15–Mo(s)": [2.17], "C16–Mo(s)": [2.6], "H19–Mo(s)": [2.15], "N33–Mo(s)": [2.21], "N38–Mo(s)": [2.02, 2.18, 2.55]}, "own_bonds_Å": {"Mo1–N6": 2.3, "C2–N6": 1.48, "N6–C7": 1.48, "Mo1–N15": 2.31, "C11–N15": 1.47, "N15–C16": 1.45, "C16–H19": 1.14, "Mo1–N24": 2.07, "C20–N24": 1.45, "N24–C25": 1.45, "Mo1–N33": 2.17, "C29–N33": 1.47, "N33–C34": 1.48}, "bader_charge_e": -1.45, "bader_charges_e": {"Mo1": 1.47, "C2": 0.29, "N6": -1.09, "C7": 0.31, "C11": 0.32, "N15": -1.04, "C16": 0.25, "C20": 0.35, "N24": -1.05, "C25": 0.36, "C29": 0.26, "N33": -1.03, "C34": 0.3, "N38": -1.25}, "work_function_eV": {"clean": 4.16, "with_it": 3.46}, "d_band_centre_of_the_bonded_atoms_when_clean_eV": -0.31, "largest_move_of_a_slab_atom_Å": 0.32, "wavenumbers_cm-1": "213i 69 73 81 88 113 133 150 158 165 179 184 192 200 212 224 228 241 245 254 270 276 281 287 295 300 310 333 345 353 359 368 381 452 461 467 484 488 513 525 527 542 572 730 892 896 907 934 985 992 1000 1025 1031 1037 1050 1058 1080 1080 1093 1099 1103 1109 1111 1137 1167 1172 1177 1210 1315 1340 1362 1365 1381 1387 1388 1393 1396 1404 1406 1409 1419 1423 1430 1433 1434 1439 1443 1445 1454 1463 1475 1499 2513 2705 2744 2800 2802 2825 2838 2849 2857 2861 2885 2896 2904 2921 2928 2937 2942 2951 2980 2980 3031 3061 3093 3114 3363", "structure_Å": "Mo1 0.00 0.00 1.85; C2 2.19 2.11 2.46; H3 2.08 2.11 3.56; H4 1.38 2.72 2.02; H5 3.15 2.61 2.22; N6 2.18 0.73 1.94; C7 3.15 0.02 2.80; H8 2.73 -0.15 3.80; H9 4.07 0.62 2.90; H10 3.45 -0.94 2.36; C11 -2.94 0.81 3.00; H12 -2.97 0.35 4.01; H13 -3.98 1.02 2.69; H14 -2.42 1.76 3.10; N15 -2.30 -0.10 2.04; C16 -3.15 -1.28 2.06; H17 -3.36 -1.66 3.08; H18 -2.68 -2.11 1.49; H19 -4.20 -1.05 1.68; C20 -0.23 1.54 4.50; H21 0.58 1.85 5.19; H22 -0.33 2.33 3.74; H23 -1.16 1.53 5.11; N24 0.04 0.25 3.90; C25 0.20 -0.73 4.96; H26 -0.76 -0.93 5.49; H27 0.58 -1.68 4.58; H28 0.90 -0.37 5.74; C29 1.64 -2.76 2.30; H30 1.59 -3.85 2.04; H31 1.95 -2.73 3.37; H32 2.41 -2.26 1.70; N33 0.33 -2.13 2.07; C34 -0.65 -2.96 2.79; H35 -0.18 -3.50 3.62; H36 -1.08 -3.76 2.13; H37 -1.46 -2.36 3.20; N38 -1.24 2.38 1.07; H39 -1.39 2.73 2.02; Mo(s) 0.13 2.56 -0.41; Mo(s) 0.16 -1.73 -0.09; N(s) 0.26 0.44 -0.22; Mo(s) -1.88 0.58 0.03; Mo(s) 2.45 0.48 -0.17; Mo(s) -4.00 -1.66 -0.37; Mo(s) -1.87 4.47 -0.24"}}, "notes": ["Whatever has over nine atoms other than H is in a wider cell than the rest. Each energy is taken against its own cell's clean slab."], "doubts": ["Some of these results are doubtful; see the notes after them."], "notes_on_the_results": {"doubts": ["Mo(N(CH3)2)4* has a moment in r²SCAN+rVV10 that differs from rev-vdW-DF2's by over 2 μB, so that energy may include the slab's own magnetism."]}, "run_times": ["a search for a fragment's poses with the learned potential PET-MAD (201 atoms): 1,843 s on 16 vCPUs (AMD EPYC).", "a search for a step's saddles with the learned potential PET-MAD (201 atoms): 2,482 s on 16 vCPUs (AMD EPYC).", "rev-vdW-DF2 search for a saddle and its ends in our DFT code, with the learned potential PET-MAD choosing the steps (201 atoms): 3,862 s on 16 vCPUs (Intel Xeon).", "rev-vdW-DF2 relaxation of a slab in our DFT code (162 atoms): 446 s on 16 vCPUs (Intel Xeon).", "rev-vdW-DF2 single point on a slab in our DFT code, with a search for lower electronic states, 3 runs (162 to 201 atoms): 199 to 3,358 s each on 16 vCPUs (AMD EPYC, Intel Xeon).", "r²SCAN+rVV10 single point on a slab in our DFT code, with a search for lower electronic states, 2 runs (162 to 201 atoms): 380 to 519 s each on 16 vCPUs (AMD EPYC, Intel Xeon).", "optB88-vdW single point on a slab in our DFT code, with a search for lower electronic states, 2 runs (162 to 201 atoms): 121 to 215 s each on 16 vCPUs (AMD EPYC, Intel Xeon).", "RPBE single point on a slab in our DFT code, with a search for lower electronic states, 2 runs (162 to 201 atoms): 101 to 135 s each on 16 vCPUs (AMD EPYC, Intel Xeon).", "searches for saddles and their ends with a learned potential, and not DFT (201 atoms): 38 s on one shared H100.", "rev-vdW-DF2 force constants of an adsorbate by finite differences in our DFT code, 7 runs (201 atoms): 1,567 to 4,746 s each on 16 vCPUs (AMD EPYC, Intel Xeon)."]}